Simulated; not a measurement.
{"formula": "LiAlSe2", "space_group": "Pna2_1", "property": "Seebeck coefficient against doping and temperature", "of": {"carriers": "holes"}, "method": {"name": "Boltzmann equation at a constant relaxation time, on HSE06's bands with spin–orbit coupling, as our own script fitted them to its levels and r²SCAN's", "program": "The DFT code and BoltzTraP2 26.3.1", "known_error": "In our only tests with gaps over 1 eV in r²SCAN, on three oxides and TiCoSb, whose gaps reach 2.2 eV, it fell short of all 14 measured coefficients, typically by a third. Our checks add no k-points between the lines that a note describes, so a value can occasionally be off by several times what they show, above all where many bands cross near an edge, as in a supercell."}, "notes": ["Each mass is that of one parabolic band with as many holes and the same conductivity or Seebeck coefficient.", "The values without an axis are for grains of all orientations side by side.", "While one sign of carrier conducts, the coefficient depends on how the relaxation time changes with energy, and not on its length. The second set of values has scattering in proportion to the density of states, which in doped crystals missed measurements by more, nearly always falling short, and sometimes had the wrong sign.", "Doping only moves the Fermi level in the static crystal's bands, which is crude at 10²¹ per cm³. Phonon drag and polarons are left out, and whether the crystal can be so doped or so heated isn't calculated.", "The remaining notes are on the crystal's structure and ground state.", "The gap in r²SCAN is typically 20 to 30% too narrow, by our tests."], "values": {"net_doping_per_cm3": [1e+18, 1e+19, 1e+20, 1e+21], "seebeck_coefficient_microvolt_per_K": {"300 K": [501, 308, 153, 59], "600 K": [640, 443, 257, 107], "900 K": [713, 515, 320, 146]}, "seebeck_coefficient_with_scattering_by_density_of_states_microvolt_per_K": {"300 K": [413, 220, 68, 10], "600 K": [534, 338, 155, 27], "900 K": [612, 415, 222, 59]}, "seebeck_coefficient_by_axis_microvolt_per_K": {"a": {"300 K": [484, 290, 132, 55], "600 K": [618, 421, 237, 100], "900 K": [696, 499, 306, 138]}, "b": {"300 K": [538, 344, 179, 56], "600 K": [660, 462, 271, 104], "900 K": [721, 522, 327, 146]}, "c": {"300 K": [508, 316, 167, 66], "600 K": [656, 459, 273, 116], "900 K": [725, 527, 332, 153]}}, "conductivity_over_relaxation_time_1e18_per_ohm_m_s": {"300 K": [0.026, 0.25, 2.1, 15], "600 K": [0.018, 0.18, 1.7, 12], "900 K": [0.013, 0.13, 1.2, 9.6]}, "conductivity_over_relaxation_time_by_axis_1e18_per_ohm_m_s": {"a": {"300 K": [0.04, 0.39, 2.9, 16], "600 K": [0.024, 0.23, 2.1, 13], "900 K": [0.015, 0.15, 1.4, 10]}, "b": {"300 K": [0.015, 0.15, 1.5, 13], "600 K": [0.013, 0.13, 1.3, 10], "900 K": [0.0099, 0.099, 0.97, 7.7]}, "c": {"300 K": [0.023, 0.22, 1.9, 17], "600 K": [0.018, 0.18, 1.7, 14], "900 K": [0.013, 0.13, 1.3, 11]}}, "fermi_level_below_the_valence_band_top_eV": {"300 K": [-0.08, -0.02, 0.06, 0.2], "600 K": [-0.25, -0.13, 0.0, 0.17], "900 K": [-0.45, -0.27, -0.08, 0.13]}, "conductivity_mass_in_electron_masses": {"300 K": [1.1, 1.1, 1.3, 1.8], "600 K": [1.6, 1.6, 1.7, 2.3], "900 K": [2.2, 2.2, 2.3, 2.9]}, "seebeck_mass_in_electron_masses": {"300 K": [1.1, 1.1, 1.4, 2.0], "600 K": [1.6, 1.6, 1.7, 2.0], "900 K": [1.8, 1.8, 1.9, 2.0]}, "highest_power_factor_over_relaxation_time_1e10_W_per_m_K2_s": {"300 K": 6.6, "600 K": 16, "900 K": 21}, "doping_at_that_power_factor_per_cm3": {"300 K": 5e+20, "600 K": 5e+20, "900 K": 7e+20}, "seebeck_coefficient_at_that_power_factor_microvolt_per_K": {"300 K": 88, "600 K": 146, "900 K": 173}, "with_a_coefficient_of_at_least_100_microvolt_per_K": {"highest_power_factor_over_relaxation_time_1e10_W_per_m_K2_s": {"300 K": 6.5}, "doping_at_that_power_factor_per_cm3": {"300 K": 4e+20}, "seebeck_coefficient_at_that_power_factor_microvolt_per_K": {"300 K": 101}}, "gap_of_these_bands_eV": 4.06}, "structure": {"cell": {"a": 6.855, "b": 8.284, "c": 6.563}, "sites": [["Li", "4a", 0.0865, 0.1221, 0], ["Al", "4a", 0.0733, 0.626, 0.0037], ["Se", "4a", 0.0644, 0.616, 0.3692], ["Se", "4a", 0.0943, 0.1369, 0.39]], "relaxed_in": "r²SCAN", "starting_structure": "a measured one from the Crystallography Open Database"}, "ground_state": {"method": "r²SCAN", "program": "dft", "energy_above_hull_meV_per_atom": 0, "magnetic_order": "none"}, "notes_on_the_results": {"notes": ["The bands are r²SCAN's, corrected by a fit to HSE06's own levels at 36 k-points. Near the edges the fit misses a point that is left out of it by about 2 meV, on average.", "The bands have a gap of 4.06 eV, against a gap of 3.71 eV in r²SCAN with spin–orbit coupling.", "Within 0.3 eV of their top, the valence bands have maxima at Γ (one valley), at Γ (one valley, 0.11 eV lower), at the zone-boundary point k = (0, 0, 0.5) (one valley, in one spin–orbit branch, 0.28 eV lower), at the zone-boundary point k = (0.5, 0, 0) (one valley, in one spin–orbit branch, 0.29 eV lower) and further off at other points. Here k is in the reciprocal axes of the conventional cell. Valleys with a barrier of under 15 meV between them count as one. Where the coupling parts the spins, a valley that is named for a point may lie beside it. Where two bands cross, the interpolation can make the crossing look like a valley.", "The sums count the calculated bands' states within 1.2 eV of the band edges, with BoltzTraP2's limit on the Fermi function's argument (fd._FD_XMAX) set to 60. For the second set, our script finds the mean squared velocity at each energy in bins of 0.005 meV, on up to eight randomly shifted k-meshes.", "BoltzTraP2 interpolated the bands from 391 k-points that symmetry leaves distinct, and misses further points near the edges by about 2 meV. The crystal's lattice planes lie up to 8.3 Å apart, so each k-point near a band edge was put on a line of 12 across the zone, at right angles to those planes. As a check, the sums were repeated with lines of half as many, and with a Fourier series that is smoother from one line to the next, each time with other random shifts. That changes the given tables of Seebeck coefficients and conductivities by 4% or less, with a coefficient's size taken as at least 86 μV/K and at most 500.", "The highest power factor is sought among the dopings of 10¹⁷ to 10²¹ per cm³ that give the coefficient the carriers' own sign, and leave the Fermi level within 0.5 eV of the gap. At 300 K its coefficient is under 100 μV/K in size, so the carriers' own conduction of heat would leave a poor thermoelectric."]}, "run_times": {"this_property": ["r²SCAN+SOC single point with band energies, 6 runs (16 atoms, 36 k-points): from 16 s (bands at 6 k-points) to 2.5 min (bands at 84 k-points) on 16 vCPUs (AMD EPYC), summing to 5.3 min.", "Gaussian-process model of a hybrid's correction to the bands, 3 runs: 2 s each on 4 vCPUs (AMD EPYC), summing to 6 s.", "HSE06+SOC single point with band energies, 3 runs (16 atoms, 12 k-points, light settings): from 95 s (bands at 9 k-points) to 5.0 min (bands at 12 k-points) on 32 vCPUs (AMD EPYC), summing to 8.2 min.", "r²SCAN+SOC single point with band energies, 3 runs (16 atoms, 36 k-points, bands at 89 k-points): 88 s to 3.0 min each on 16 vCPUs (Intel Xeon), summing to 6.1 min.", "BoltzTraP2, band interpolation and Boltzmann transport, 3 runs (16 atoms, 26 bands): from 54 s (391 irreducible k-points) to 65 s (257 irreducible k-points) on 4 vCPUs (AMD EPYC), summing to 3.0 min.", "BoltzTraP2, band interpolation and search for valleys (16 atoms, 26 bands, 130 irreducible k-points): 6 s on 4 vCPUs (AMD EPYC).", "Together these used 7.6 vCPU-hours."]}}